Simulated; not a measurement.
{"property": "capture of carriers at a defect's level", "host": "4H-SiC", "formula": "SiC", "space_group": "P6_3mc", "defect": "B on a site of C next to Cl on a site of C", "symbol": "B_C–Cl_C", "level": "(-1/-2)", "lies_on": "the hexagonal site of C and the quasi-cubic site of C", "series": ["Capture at the levels of B_C–Cl_C in 4H-SiC", "Capture at the (-1/-2) level of B_C in 4H-SiC, alone and with a neighbouring defect", "Capture at the (-1/-2) level of Cl_C in 4H-SiC, alone and with a neighbouring defect"], "method": "Every value is calculated by DFT, and not measured, in our plane-wave PAW DFT code. Each is under its method's name: the screened hybrid HSE06; DD-r²SCAN, which is r²SCAN with a share of 1/ε∞ = 0.151 of unscreened exact exchange; the middle-range hybrid HISS; or plain r²SCAN, whose gap is too narrow. The cell has 160 sites, on r²SCAN's lattice, with a shifted 2×2×2 k-mesh and smooth cutoffs centred on 390 eV (HSE06, DD-r²SCAN, HISS and r²SCAN). Each charge's start came from a search of many sites, shapes and spins in r²SCAN and HSE06, on an earlier build. HSE06 relaxed those starts. To find two states that a downhill path joins, one charge's structure is then given the other charge and relaxed. Each method relaxed both states at those spins, and followed each along the line through the minima, with closed shells kept unpolarised. Lower electronic states were searched for at both minima's structures, and not at the other points. The points take a looser SCF tolerance than the default, which moved a test's energy by under 0.2 meV. Where the carrier leaves its orbital on the defect, the difference of the two curves is extended as a straight line. Levels have Kumagai and Oba's correction (Phys. Rev. B 89, 195205), and count from that method's own band edges. The ions beyond the cell are added, as a second vibration that a point charge displaces, to the relaxation energies, Huang–Rhys factors, light, barriers and cross-sections. Cross-sections follow Alkauskas, Yan and Van de Walle (Phys. Rev. B 90, 075202), on each method's anharmonic curves. All take HSE06's electron–phonon coupling with the bands within 26 meV of the edge, uncorrected for the cell's charge, and a point charge's Sommerfeld factor at HSE06's harmonic mean mass. That analysis is by our own code. There is no spin–orbit coupling, dispersion term, vibrational entropy or narrowing of the gap by vibrations.", "lab_check": {"result": "This kind missed most of the marks that were set before it was compared with measurements. Only its levels passed. The figures are HSE06's, mostly for Si, Ge and GaN, and no gate oxide or silicon nitride was checked.", "levels": "Passed in HSE06 and DD-r²SCAN, and missed in the other two. 55 of 57 were found, and missed by 0.13 eV on average (10% of the gap), and by up to 0.67. DD-r²SCAN's missed by 0.13, HISS's by 0.18 and r²SCAN's by 0.28. Differences within a host missed by 0.14 eV, which is 90% of their mean size, though those over 0.2 eV had the right sign in 93% of pairs. The only three in oxides (Ga₂O₃ and ZnO) were all about 0.4 eV too shallow (34 to 71% of their depth). HSE06's gaps of GaN and AlN are 8% too narrow, and the other hybrids' 5 to 16% too wide. Oxides' gaps may be further off.", "relaxation_energies": "Missed. 20 were too large by 0.17 eV on average (53% of the measured mean), as an offset and not a factor, and the other hybrids' were larger still. In GaN about 0.07 eV of that comes from how the measured ones are defined. Changes within a host were good to 28%, and those over 0.1 eV had the right sign in 96% of pairs. Ten phonon energies were 37% too low, largely as they leave out the ions beyond the cell.", "light": "Missed. All 16 energies were too low, by 0.45 eV on average (17%; DD-r²SCAN's missed by 12% and HISS's by 11%) and by up to 1.3 in ZnO, though changes over 0.2 eV within a host all had the right sign. Ten widths in GaN were within 11% on average, but their order was unreliable.", "cross_sections": "Missed badly. 30 of 44 got a value. The 16 that release under three times their relaxation energy were off by a median factor of 10, and by up to 10⁵. The other 14 were off by a median factor of about 6,000, and by up to 10¹⁰ or more, nearly all too low, as were all 7 at attractive centres.", "barriers": "Missed. The cross-sections' own had a value for only 11, which missed by 0.02 eV on average, or as much as their size. Of the 16 classical barriers on the curves, 8 were under 0.1 eV, and the rest were 0.12 to 2.3 eV. So a high barrier or a small cross-section here doesn't show that the real capture is slow."}, "known_error": "A random sample, of 69 levels of 25 defects, was repeated in HSE06 in a cell about twice as large, at one k-point. In gaps over 2 eV the levels moved by 0.3% of the gap on average, the relaxation energies by 1.5% of their mean and the barriers by 5% of theirs. In narrower gaps those were 1.3%, 7% and 27%, the last mostly in a few cases. Cross-sections typically moved under twofold, but at worst by over 10⁵ (in Ge). By the later, fuller set of those repeats, about one in nine distances between the minima, and one in seven Huang–Rhys factors, moved by 10% or more. Searching 26 crossings in all coordinates changed their barriers by about 20% of their mean, and lowered 5 by over 0.1 eV. In a small cell, VASP's HSE06 repeated 172 sums of the two relaxation energies to 0.3% of their mean in the wider gaps, and to 0.5% in the narrower. In one more it ended in another electronic state, and was 55% higher. A barrier that rests on an extended curve is rough. Searching 61 defects again, with three times the random moves, found a lower state at 7 of their 183 stable charges (4%).", "definitions": "Q is the mass-weighted distance along the straight line from the higher charge's minimum (x = 0) to the lower's (x = 1). A charge's relaxation energy is its energy at the other's structure above its own minimum. Its phonon energy is from the cell's curvature along Q about that minimum, and its Huang–Rhys factor counts the phonons in its relaxation. A barrier on the curves is the least classical energy at which the two states meet, with the carrier at its band's edge. Tunnelling or a crossing off the line can make a real activation energy far lower, and a repulsive centre's field adds to it. Marcus's is (released − λ)²/4λ, for the mean relaxation energy λ, where the two are within twofold. A capture is inverted if it releases more than the final charge's relaxation energy. Light's energies are vertical ones, between the level and that band's edge. They're given where they lie in the gap and both charges keep the carrier on the defect, and don't show that it glows. A width is at half height, for a Gaussian. It takes one vibration along the line for all those in the cell, and so is narrower than they would give wherever soft and stiff ones both take part. A cross-section is for direct capture by many phonons alone, into one final structure, and is the coefficient over √(3kT/m), with the density-of-states mass. It leaves out capture through excited or hydrogen-like states, other vibrations, Auger capture and light, so a real one can be far larger. The carrier is taken to be in its band, though many oxides trap holes by themselves. A host's atom between the sites, with an empty site beside it, has sometimes just swung aside by about 1 Å, with its bonds whole. A small v is a vacancy.", "notes_with_values_in_HSE06_unless_they_name_another_method": ["Some of these results are doubtful; see the notes after them."], "band_gap_eV": {"HSE06": 3.14, "DD-r²SCAN": 3.5, "HISS": 3.68, "r²SCAN": 2.61}, "level_above_valence_band_eV": {"HSE06": 3.1, "DD-r²SCAN": 3.28, "HISS": 3.51, "r²SCAN": 2.68}, "distance_between_the_minima_u½Å": {"HSE06": 1.04, "DD-r²SCAN": 1.04, "HISS": 1.06, "r²SCAN": 1.0}, "longest_move_of_an_atom_Å": {"HSE06": 0.14, "DD-r²SCAN": 0.14, "HISS": 0.14, "r²SCAN": 0.14}, "part_of_each_relaxation_energy_from_ions_beyond_the_cell_eV": 0.09, "states": [{"charge": -1, "net_spin_μB": 1, "structure_in_HSE06": "One Cl lies on a 4-fold site of C, with 4 Si at 2.18 to 2.61 Å. One B lies on a 4-fold site of C, with 4 Si at 1.86 to 1.93 Å. Those two atoms are 3.16 Å apart. Of the host's other atoms, these have drawn together: Si–Si from 3.08 to 2.47 Å, Si–Si from 3.08 to 2.48 Å and Si–Si from 3.08 to 2.48 Å.", "relaxation_energy_eV": {"HSE06": 0.52, "DD-r²SCAN": 0.57, "HISS": 0.62, "r²SCAN": 0.48}, "phonon_energy_meV": {"HSE06": 53, "DD-r²SCAN": 58, "HISS": 60, "r²SCAN": 53}, "Huang_Rhys_factor": {"HSE06": 8.8, "DD-r²SCAN": 9.1, "HISS": 9.7, "r²SCAN": 8.1}}, {"charge": -2, "net_spin_μB": 0, "structure_in_HSE06": "One Cl lies on a 4-fold site of C, with 4 Si at 2.17 to 2.62 Å. One B lies on a 4-fold site of C, with 4 Si at 1.86 to 1.92 Å. Those two atoms are 3.15 Å apart. Of the host's other atoms, these have drawn together: Si–Si from 3.08 to 2.49 Å, Si–Si from 3.08 to 2.47 Å, Si–Si from 3.08 to 2.48 Å, Si–Si from 3.08 to 2.49 Å and Si–Si from 3.08 to 2.47 Å, and 1 more pairs.", "relaxation_energy_eV": {"HSE06": 0.36, "DD-r²SCAN": 0.41, "HISS": 0.46, "r²SCAN": 0.32}, "phonon_energy_meV": {"HSE06": 55, "DD-r²SCAN": 58, "HISS": 61, "r²SCAN": 52}, "Huang_Rhys_factor": {"HSE06": 5.6, "DD-r²SCAN": 6.2, "HISS": 6.7, "r²SCAN": 5.2}}], "electron_capture": {"reaction": "B_C–Cl_C(-1) + e⁻ → B_C–Cl_C(-2)", "centre": "repulsive", "energy_released_eV": {"HSE06": 0.04, "DD-r²SCAN": 0.22, "HISS": 0.17, "r²SCAN": -0.08}, "barrier_on_the_curves_eV": {"HSE06": 0.09, "DD-r²SCAN": 0.03, "HISS": 0.06}, "Marcus's_barrier_eV": {"HSE06": 0.09, "DD-r²SCAN": 0.04, "HISS": 0.06, "r²SCAN": 0.14}, "absorbed_light_that_frees_the_carrier_eV": {"HSE06": 0.56, "DD-r²SCAN": 0.79, "HISS": 0.79, "r²SCAN": 0.4}, "direct_multiphonon_cross_section_at_300_K_cm²": {"HSE06": 2.5e-17, "DD-r²SCAN": 3.4e-16, "HISS": 1.1e-16, "r²SCAN": 1.5e-18}, "its_range_among_the_hybrids_in_decades": 1.1, "in_HSE06": {"coupling_eV_per_u½Å": 0.17, "coupling_taken_at": "B_C–Cl_C(-2)", "Sommerfeld_factor_at_300_K": 0.014, "coefficient_at_300_K_cm³_per_s": 5e-10, "cross_section_cm²": {"150 K": 3.8e-18, "450 K": 7.1e-17}, "its_activation_energy_near_300_K_eV": 0.07}}, "hole_capture": {"reaction": "B_C–Cl_C(-2) + h⁺ → B_C–Cl_C(-1)", "centre": "attractive", "energy_released_eV": {"HSE06": 3.1, "DD-r²SCAN": 3.28, "HISS": 3.51, "r²SCAN": 2.68}, "barrier_rests_on_an_extended_curve_in": "HSE06, DD-r²SCAN, HISS and r²SCAN", "barrier_on_the_curves_eV": {"HSE06": "over 2.5", "DD-r²SCAN": "over 2.5", "HISS": "over 2.5", "r²SCAN": "over 2.5"}, "Marcus's_barrier_eV": {"HSE06": "over 2.5", "DD-r²SCAN": "over 2.5", "HISS": "over 2.5", "r²SCAN": "over 2.5"}, "emitted_light_eV": {"HSE06": 2.58, "DD-r²SCAN": 2.71, "HISS": 2.89, "r²SCAN": 2.21}, "its_width_at_0_K_eV": {"HSE06": 0.47, "DD-r²SCAN": 0.5, "HISS": 0.52, "r²SCAN": 0.45}, "doubts_on_the_cross_section": "In HSE06 the capture releases over three times its relaxation energy, where one vibration gives far too little, and other routes usually take over. An attractive centre often captures much faster through its hydrogen-like states.", "direct_multiphonon_cross_section_at_300_K_cm²": {"HSE06": "under 1e-24", "DD-r²SCAN": "under 1e-24", "HISS": "under 1e-24", "r²SCAN": "under 1e-24"}, "in_HSE06": {"coupling_eV_per_u½Å": 0.012, "coupling_taken_at": "B_C–Cl_C(-1)", "Sommerfeld_factor_at_300_K": 27.0}}, "agreement_between_methods": {"the_level_lies": {"in the gap's upper half": "HSE06, DD-r²SCAN and HISS", "outside the gap": "r²SCAN"}, "the_lower_barrier_on_the_curves_is": {"the electron's": "HSE06, DD-r²SCAN, HISS and r²SCAN"}, "the_electron's_capture_is": {"not inverted": "HSE06, DD-r²SCAN, HISS and r²SCAN"}, "the_hole's_capture_is": {"inverted": "HSE06, DD-r²SCAN, HISS and r²SCAN"}, "range_of_λ_among_the_hybrids_as_percent_of_its_mean": 21}, "atoms_in_HSE06": {"orbital_that_takes_the_carrier": "By Löwdin's projections at x = 0.5 and one k-point, which can make like atoms differ, it has 31% on Si6 (mostly p), and 27% on the half of the atoms that is furthest from the defect.", "bonds_and_near_distances_that_change_most_Å_from_-1_to_-2": ["Si6–Si8 2.635 → 2.473", "Si9–Si6 2.646 → 2.487", "Si6–Si7 2.648 → 2.491", "Si6–Cl1 2.467 → 2.620", "Si8–C2 1.891 → 1.938", "Si7–C1 1.888 → 1.932"], "columns": "atom | place at x = 0, in Å from the defect's middle | move to x = 1, in Å | moments at x = 0 and 1, in μB | Bader charges likewise", "nearest_atoms": ["Cl1 | 0.79 0.45 -1.29 | 0.00 -0.01 0.00 | 0.02 0.00 | -0.89 -0.89", "B1 | -0.79 -0.45 1.29 | 0.00 -0.01 0.00 | 0.00 0.00 | -2.87 -2.88", "Si1 | -1.05 -0.61 -0.54 | 0.01 0.00 -0.01 | 0.01 0.00 | 2.65 2.66", "Si2 | 0.78 -1.37 1.91 | 0.00 0.00 0.00 | 0.00 0.00 | 2.71 2.71", "Si3 | -0.80 1.36 1.91 | 0.01 0.00 0.00 | 0.01 0.00 | 2.72 2.73", "Si4 | -2.37 -1.36 1.91 | 0.00 0.00 0.00 | 0.00 0.00 | 2.70 2.70", "Si5 | 2.54 -0.59 -0.52 | -0.01 0.00 -0.01 | 0.01 0.00 | 2.86 2.86", "Si6 | 0.76 2.76 -0.42 | 0.00 0.14 0.05 | 0.25 0.00 | 2.46 1.97", "Si7 | 2.29 4.91 -0.62 | -0.05 -0.03 0.02 | 0.07 0.00 | 2.84 2.82", "Si8 | -0.77 4.90 -0.62 | 0.05 -0.03 0.02 | 0.07 0.00 | 2.84 2.81", "Si9 | 0.76 4.04 1.90 | 0.00 0.00 -0.06 | 0.07 0.00 | 2.84 2.82", "C1 | 3.83 5.79 -1.26 | -0.01 -0.01 0.01 | 0.01 0.00 | -2.86 -2.86", "C2 | -2.32 5.77 -1.27 | 0.01 -0.01 0.01 | 0.01 0.00 | -2.86 -2.85"]}, "curves_in_HSE06": {"columns": "x | Q in u½Å | the cell's energy in eV above its own minimum, of B_C–Cl_C(-1) | of B_C–Cl_C(-2). Brackets mark a point that the curve leaves out, as one charge's electrons are changing their state there or before it, and a dash one that wasn't obtained.", "points": ["-3.07 | -3.18 | 2.621 | –", "-2.67 | -2.77 | 1.830 | –", "-1.45 | -1.50 | 0.485 | (1.030)", "-0.60 | -0.62 | 0.111 | 0.546", "0.00 | 0.00 | 0.000 | 0.269", "0.25 | 0.26 | 0.024 | 0.167", "0.50 | 0.52 | 0.099 | 0.082", "0.75 | 0.78 | 0.233 | 0.022", "1.00 | 1.04 | 0.428 | 0.000", "1.64 | 1.70 | (0.644) | 0.190", "2.11 | 2.19 | – | 0.634", "2.59 | 2.68 | – | 1.426", "3.07 | 3.18 | – | 2.624"]}, "host_crystal": {"primitive_cell_Å": ["3.0779 0.0000 0.0000", "-1.5390 2.6655 0.0000", "0.0000 0.0000 10.0772"], "supercell_matrix": [[0, 4, 0], [2, -1, -1], [-5, -2, 0]], "nearest_image_Å": 12.3, "means_over_directions_in_r²SCAN": {"optical_permittivity": 6.64, "static_permittivity": 10.0, "mean_longitudinal_optical_phonon_meV": 121}, "masses_of_one_band_and_valley_in_HSE06": {"electron": {"density_of_states": 0.35, "harmonic_mean": 0.34}, "hole": {"density_of_states": 1.6, "harmonic_mean": 0.68}}}, "notes_on_the_results": {"notes_with_values_in_HSE06_unless_they_name_another_method": ["In HSE06, DD-r²SCAN, HISS and r²SCAN part of the carrier's orbital lies far from the defect's middle, so its values may depend on the cell's size.", "In r²SCAN the level lies outside the gap, so one of the two charges would give up its carrier to a band."]}, "run_times": ["HSE06 relaxation and search for lower electronic states in our DFT code, 3 runs (160 atoms): 20 to 27 s each on one H100.", "HSE06 in our DFT code: both charges' relaxations, the points of both curves, and the searches for lower electronic states (160 atoms): 174 s on one H100.", "HSE06 relaxation of the perfect supercell, and band edges in the primitive cell, in our DFT code (160 atoms): 12 s on one H200.", "HSE06 electron–phonon couplings with the band edges in our DFT code (160 atoms): 124 s on one H100.", "DD-r²SCAN in our DFT code: both charges' relaxations, the points of both curves, and the searches for lower electronic states (160 atoms): 197 s on one H100.", "DD-r²SCAN relaxation of the perfect supercell, and band edges in the primitive cell, in our DFT code (160 atoms): 15 s on one H100.", "HISS in our DFT code: both charges' relaxations, the points of both curves, and the searches for lower electronic states (160 atoms): 257 s on one H100.", "HISS relaxation of the perfect supercell, and band edges in the primitive cell, in our DFT code (160 atoms): 33 s on one H200.", "r²SCAN in our DFT code: both charges' relaxations, the points of both curves, and the searches for lower electronic states (160 atoms): 1,093 s on 32 vCPUs (Intel Xeon 6975P-C).", "r²SCAN relaxation of the perfect supercell, and band edges in the primitive cell, in our DFT code (160 atoms): 17 s on 32 vCPUs (AMD EPYC)."]}